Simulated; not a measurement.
{"formula": "NbBr5", "space_group": "P-1", "property": "relaxed structure and ground state", "method": {"name": "LDA", "program": "dft", "in_general": "The crystal is relaxed with density functional theory in a plane-wave PAW code, using LDA, the local density approximation, with spin. DFT starts from a learned potential's guess (PET-MAD or PET-OMat) where that lies near the starting structure, and from the starting structure too where the guess goes far. A few collinear magnetic orders are tried wherever a moment survives, and the relaxation keeps the starting symmetry unless such an order lowers it. All this is at 0 K, for perfectly ordered crystals, without zero-point energy, spin–orbit coupling, a Hubbard U or long-range dispersion forces.", "caveats": ["Its PAW files were made for PBE, and in tests two programs' LDA formation energies typically differed by 0.01 eV per atom, and by 0.02 in oxides."]}, "structure": {"cell": {"a": 6.301, "b": 6.837, "c": 9.319, "alpha": 108.7, "beta": 90.74, "gamma": 116.42}, "sites": [["Nb", "2i", 0.108, 0.2236, 0.2248], ["Br", "2i", 0.0793, 0.8151, 0.5557], ["Br", "2i", 0.1274, 0.6106, 0.8521], ["Br", "2i", 0.2528, 0.1925, 0.9532], ["Br", "2i", 0.3151, 0.0002, 0.2487], ["Br", "2i", 0.4652, 0.5963, 0.3372]], "relaxed_in": "LDA", "starting_structure": "a measured one from the Crystallography Open Database", "before_relaxation": {"space_group": "P-1", "cell": {"a": 6.461, "b": 7.031, "c": 9.584, "alpha": 108.84, "beta": 90.89, "gamma": 116.16}, "sites": [["Nb", "2i", 0.1066, 0.2225, 0.2237], ["Br", "2i", 0.0778, 0.815, 0.5637], ["Br", "2i", 0.1233, 0.6183, 0.8526], ["Br", "2i", 0.2479, 0.1873, 0.9552], ["Br", "2i", 0.3074, 0.0057, 0.2482], ["Br", "2i", 0.4542, 0.5844, 0.3336]]}}, "values": {"volume_Å3_per_atom": 27.9, "density_g_per_cm3": 4.88, "formation_energy_eV_per_atom": -0.844, "band_gap_eV": 1.36, "least_direct_gap_eV": 1.48, "magnetic_order": "none"}, "measured": ["Measured at 215 K: a = 6.461 Å, b = 7.031 Å, c = 9.584 Å, α = 108.84°, β = 90.89° and γ = 116.16° (Tragl and Meyer, Zeitschrift für Kristallographie - New Crystal Structures 222, 161, 2007; COD 8102968). The relaxed volume is 7.9% smaller. In the measured cell, the relaxed fractional coordinates put every atom within 0.08 Å of its measured place."], "notes_on_the_results": {"notes": ["Relaxed NbBr₅: space group P-1, 12 atoms in the primitive cell, 27.90 Å³ per atom, 4.88 g/cm³", "Neighbours: Nb has 6 Br at 2.40 to 2.68 Å [NbBr₆ octahedron, uneven bonds, angles 80 to 102°]. Br1 has 1 Nb at 2.40 Å. Br2 has 1 Nb at 2.45 Å. Br3 has 2 Nb at 2.67 and 2.68 Å (100° apart). Br4 has 1 Nb at 2.46 Å. Br5 has 1 Nb at 2.40 Å.", "The strongest bonds, judged by their lengths, form separate Nb₂Br₁₀ groups, and the shortest contact between those is Br–Br at 3.52 Å.", "Formation energy: −0.844 eV per atom, from bcc Nb (space group Im-3m) and solid Br₂ (space group Cmce).", "Magnetism: no moments survive from a start with parallel spins.", "Band gap (LDA): 1.36 eV, indirect, from a point near k = (−0.07, 0.05, 0.01) to a point near k = (0.28, 0.19, −0.34). The least direct gap is 1.48 eV, at a point near k = (−0.14, 0.08, 0.04). Here k is in the reciprocal axes of the conventional cell."]}, "run_times": {"this_calculation": ["LDA single point (12 atoms, 32 k-points, spin-polarised): 15 s on 4 vCPUs (AMD EPYC).", "LDA relaxation, 2 runs (12 atoms): 8 s (120 k-points, 2 steps) and 19 s (32 k-points, 8 steps) on 16 vCPUs (AMD EPYC).", "LDA single point with band energies (12 atoms, 32 k-points, bands at 131 k-points): 6 s on 16 vCPUs (AMD EPYC).", "LDA single point with band energies, 3 runs (12 atoms, 32 k-points): from 6 s (bands at 15 k-points) to 16 s (bands at 22 k-points) on 4 vCPUs (AMD EPYC), summing to 30 s.", "Together these used 12 vCPU-minutes."]}}